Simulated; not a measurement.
{"formula": "CuInS2", "space_group": "R3m", "property": "optical response and colour of a metal", "method": {"name": "r²SCAN", "program": "dft", "known_error": "In our tests on 21 metals, its reflectance near 633 nm missed the measured one by 4 percentage points in the median, but by 19 to 28 in copper, TiN and AuAl₂, and in an earlier test by 38 in VN."}, "notes": ["The spectrum is that of independent particles, without local fields or spin–orbit coupling. The free electrons' damping isn't calculated, but taken as 0.1 eV. The transitions between bands are smeared by 0.1 eV, and their lifetimes, which would smooth peaks and dips, are left out.", "A reflectance is a flat surface's at normal incidence, and the colour is that of its mirror reflection in daylight. They and ε are means over polarisations. The film is free-standing and has that mean ε, and the sunlight is AM1.5G. The sphere is far smaller than the wavelength, and a value for a range is a mean over photon energy.", "r²SCAN puts the filled d bands of Cu too high, so any transitions from them begin too low, in a true metal by some tenths of an eV.", "The remaining notes are on the crystal's structure and ground state.", "r²SCAN puts Cu's and Ag's filled d levels too high, so such a compound's gap is typically 0.6 to 1.1 eV too narrow, and can close."], "caution": "Some of these results are doubtful; see the notes after them.", "values": {"unscreened_plasma_energy_of_free_electrons_eV": null, "polarisation_of_plasmon_and_onset": "none, as they are those of the mean ε", "lowest_plasmon_eV": null, "interband_onset_eV": null, "reflectance_percent": {"450 nm": 26, "550 nm": 25, "633 nm": 26, "650 nm": 26}, "permittivity_at_633_nm": {"ε1": 7.4, "ε2": 4.3}, "interband_ε2": {"0.5 eV": 5.8, "0.75 eV": 2.6, "1 eV": 1.9, "1.25 eV": 2.3, "1.5 eV": 2.4, "2 eV": 4.1, "3 eV": 4.2, "5 eV": 6.5}, "colour_CIELAB": {"L*": 57, "a*": 2, "b*": -1, "C*": 2}, "sunlight_absorbed_by_an_opaque_piece_percent": 75, "daylight_through_a_10_nm_film_percent": 64, "width_of_hyperbolic_range_eV": 0.0, "absorption_of_a_small_sphere_in_water_um2_per_um3": {"400 to 700 nm": 6.7, "700 to 1350 nm": 2.2}, "mean_interband_ε2_from_800_to_2500_nm": 2.6}, "structure": {"cell": {"a": 3.919, "c": 19.175}, "sites": [["Cu", "3a", 0, 0, 0], ["In", "3a", 0, 0, 0.4809], ["S", "3a", 0, 0, 0.3557], ["S", "3a", 0, 0, 0.8745]], "relaxed_in": "r²SCAN", "starting_structure": "a calculated one from the Alexandria database"}, "ground_state": {"method": "r²SCAN", "program": "dft", "energy_above_hull_meV_per_atom": 73, "magnetic_order": "none"}, "notes_on_the_results": {"notes": ["In this method it is a semimetal, whose few free carriers depend on how the Fermi level is smeared. Their plasma energy comes out about 0.6 eV (0.6 across c and 0.4 along c), which is too rough to count as a value, and the plasmon gets none either.", "Up to 8 eV, the mean ε₂ of the transitions between bands has local peaks of 4.5 at 1.9 eV, 6.2 at 3.8 eV and 10 at 6.0 eV. It is already over 1 at 0.3 eV, the lowest energy that is looked at, so no onset is given.", "At 633 nm, by axis, ε is 7.0 + 2.0i across c and 8.3 + 9.1i along c. Depending on the polarisation, it reflects 21% across c and 35% along c, a contrast of 14 points.", "Between 0.5 and 5 eV, a small sphere of it in water absorbs with its most prominent peak at 4.12 eV, where its cross-section for each volume is 23 μm² per μm³ and ε is 2.1 + 6.2i for the polarisation that absorbs most. The sphere's plasmon needs ε₁ near −3.5 and a small ε₂.", "From 6.04 eV to 6.75 eV, ε₁ is negative for one polarisation and positive for another, and that is the widest of several such stretches. But to count as hyperbolic it has to be larger in size than ε₂ in both, and no such range is 0.05 eV wide. Within that stretch it comes nearest at 6.61 eV, where ε is 1.4 + 9.1i across c and −1.2 + 8.1i along c.", "The remaining notes are on the crystal's structure and ground state.", "The crystal lies 73 meV per atom above another structure of this formula, a measured one (COD 9009929) in space group I-42d."]}, "run_times": {"this_property": ["r²SCAN single point with independent-particle optics (4 atoms, 864 k-points, 25 empty bands): 12 min on 4 vCPUs (AMD EPYC)."]}}